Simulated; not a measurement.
{"formula": "Ca5ZnO6", "space_group": "C2/m", "property": "point defect", "of": {"defect": "interstitial H"}, "method": {"name": "HSE06 supercell at one k-point, with the atoms held where r²SCAN left them after a search in PBEsol, and corrected for its size", "program": "VASP 6.6.1, with our DFT code for the band gap and the permittivities, and pydefect 0.10.1 for the correction", "known_error": "Hydrogen's levels were 0.09 eV from measured ones on average in eight semiconductors, though in wide gaps it came out deep where a shallow state is also seen."}, "notes": ["Charges from +1 to −1 were calculated, in a supercell of 72 atoms whose images lie 10.0 Å apart. There, at one mean-value k-point, away from Γ, VASP relaxed twelve defect structures with PBEsol, and then, with r²SCAN, the best at each charge that the defect held. A relaxation stops, often at its first step in the second functional, once it is predicted to gain under 4 meV more in the first or 8 meV in the second, and that gain is counted. One that runs out of steps may have up to 50 meV left. The size correction (after Kumagai and Oba) uses a static permittivity of 27 to 72 by axis.", "Only its likeliest places were calculated, so a lower one may have been missed. Only the nearest neighbours are listed, so longer bonds may be left out.", "The remaining notes are on the crystal's structure and ground state.", "The gap in r²SCAN is typically 20 to 30% too narrow, by our tests."], "caution": "Some of these results are doubtful; see the notes after them.", "values": {"host_band_gap_eV": 5.14, "stable_charges": [1, -1], "transition_levels": [{"charges": "+1/-1", "above_valence_band_eV": 3.84, "below_conduction_band_eV": 1.31}]}, "structure": {"cell": {"a": 5.769, "b": 10.009, "c": 5.758, "beta": 109.37}, "sites": [["Ca", "2a", 0, 0, 0], ["Ca", "4g", 0, 0.3361, 0], ["Ca", "4h", 0, 0.1672, 0.5], ["Zn", "2d", 0, 0.5, 0.5], ["O", "4i", 0.2589, 0, 0.7417], ["O", "8j", 0.2444, 0.3381, 0.7465]], "relaxed_in": "r²SCAN", "starting_structure": "a calculated one from the Alexandria database"}, "ground_state": {"method": "r²SCAN", "program": "our DFT code", "energy_above_hull_meV_per_atom": 58, "magnetic_order": "none"}, "notes_on_the_results": {"notes": ["VASP then ran HSE06 on three of the defect's structures and on the perfect cell, with the atoms held. Those are the states that were stable in r²SCAN or might become so, and the hybrid hasn't tested any other charge. The valence-band top is the perfect cell's highest level, moved by r²SCAN's step from its k-point to the true top, and the gap of 5.1 eV is HSE06's by our DFT code.", "As the Fermi level rises through the gap, the defect's charge goes from +1 to −1. (+1/−1) lies 3.84 eV above the valence-band top and 1.31 eV below the conduction-band bottom. It takes more than one electron at once (negative U), and there the charge 0 lies 0.50 eV higher.", "Counting from the valence-band top, the study from r²SCAN's energies, in the same gap, has (+1/−1) at 3.73 eV.", "At a charge of +1, it has 1 O at 0.97 Å. At a charge of −1, it has 1 Zn at 1.52 Å and 1 Ca at 2.35 Å.", "HSE06 often makes so wide a gap too narrow, by a few tenths of an eV or, in the widest, by over 2 eV, so levels may lie further from one edge or both than is given, and one just inside the true gap may be missed."]}, "run_times": {"this_property": ["Our DFT code, r²SCAN single point (12 atoms, 4×4×4 k-mesh): 4 s on 4 vCPUs (AMD EPYC 9R45).", "Our DFT code, HSE06 single point with band energies (12 atoms, 36 k-points, bands at 4 k-points): 48 s on 16 vCPUs (AMD EPYC).", "Our DFT code, r²SCAN single point with band energies (12 atoms, 5×5×5 k-mesh, bands at 4 k-points): 12 s on 4 vCPUs (AMD EPYC).", "Our DFT code, r²SCAN DFPT Γ-point phonons, permittivity and Born charges with their ground state (12 atoms, 4×4×4 k-mesh, further k-points of its own for the field's response): 31 s on 16 vCPUs (AMD EPYC).", "pydefect, finite-size charge corrections, 14 runs: 2 to 4 s each on 4 vCPUs, summing to 41 s.", "Its runs, timed or not, include those on the perfect crystal, and the semilocal search for the defect's structures."]}}